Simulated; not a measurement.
{"title": "On NiCl₂(10-14), one Ni atom takes 1 H in exchange for the surface's halide", "sort": "ligand exchange", "process": "A model of a step in thermal atomic layer etching. Materials and reagents are varied systematically, so this pair needn't be a known or workable etch.", "surface": "NiCl₂(10-14). The reacting atom is one of the top Ni atoms, chosen for its low coordination. It starts with 5 Cl as neighbours, of which no Cl is terminal.", "notation": "Each energy is that of its equation's right side less the left, so it's negative where energy is released. What isn't in square brackets is a gas.", "series": [{"series": "On chlorides, heavier halides and chlorinated surfaces, a metal atom takes 1 H in exchange for the surface's halide", "what_changes": "the surface", "here": "NiCl₂(10-14)"}, {"series": "On the (10-14) face of a dichloride of the CdCl₂ type, a metal atom takes 1 H in exchange for the surface's halide", "what_changes": "the compound", "here": "NiCl₂"}, {"series": "On NiCl₂(10-14), one Ni atom takes 1 of an anionic ligand in exchange for the surface's halide", "what_changes": "the ligand", "here": "H"}, {"series": "On NiCl₂(10-14), one Ni atom takes one H after another", "what_changes": "their number", "here": 1}], "method": {"slab": "The slab was cut from the crystal, at r²SCAN+rVV10's lattice, as a stoichiometric and nonpolar one whose ending the learned potential PET-MAD chose. Both its sides were relaxed in r²SCAN+rVV10 before its lowest atoms were held. Its ions start in high spin, all parallel. The searches for lower electronic states keep that order, and no Hubbard U is used. For this record DFT relaxed all but the 18 held atoms of the slab's 72 (Ni₂₄Cl₄₈), in a periodic cell of 12.48 by 12.48 Å at 112° (1.44 nm²) that is 27.5 Å high.", "dft": "Plane-wave PAW DFT in our DFT code, with a cutoff of 570 eV (around which the plane waves fade out), the Γ point alone, Gaussian smearing of 0.02 eV and a dipole correction. Each gas is one molecule in a box, at the same cutoff. Structures were converged on r²SCAN+rVV10's own forces, to 0.03 eV/Å unless a doubt says otherwise, by our optimiser, in which a learned potential only chooses the next point. Each energy is then a single point with a search for lower electronic states, magnetic ones included. The values in HSE06-D3(BJ), rev-vdW-DF2, RPBE and ωB97M-V are such single points on r²SCAN+rVV10's structures, and not those methods' own minima or saddles. RPBE has no dispersion term, so can put a state that dispersion binds, as it does a large adsorbed molecule, far too high.", "search": "Each changed surface was searched with the potential PET-MAD-S 1.6, learned from r²SCAN without spin, with D3(BJ) added, in 288 to 480 relaxations from random starts, short hot dynamics, ligands placed anew and hops of anions. That potential was shown Mg in place of Ni, and Zn for the reacting atom, and in a second search Ni itself there, for low spin. The lowest forms were then annealed and ranked again by a second learned potential, for further starts. Only forms in which every ligand is whole and bonded to the reacting atom, and no other metal atom has moved by over 1.6 Å, were counted. Those counts include a deeper search, from new starts and with more moves of anions, for the surface without its Ni atom and 2 Cl. The vacancy was also searched without the limit on moves, which gained 0.1 eV at most. Molecules' shapes and spins were searched with the learned potential OrbMol-v2. DFT relaxed the lowest one or few of each, and its own lowest is given. A lower form may exist.", "crystal": "The bulk crystal is NiCl₂ in the space group R-3m, relaxed in r²SCAN+rVV10, with a 7×7×7 mesh of k-points. It starts as a ferromagnet, and its largest moment in μB ends at 1.7 in HSE06-D3(BJ), 1.5 in RPBE, 1.4 in rev-vdW-DF2, 1.6 in r²SCAN+rVV10 and 1.7 in ωB97M-V."}, "known_errors": ["This sort missed our check against the temperatures at which chlorosilanes and TiCl₄ begin to etch fluoride powders, which tests only an order. Over 17 cases, the energy of an atom's whole removal from one flat face in r²SCAN+rVV10 put 28 of 38 like pairs (74%) in the measured order, where the mark was 75% and chance gives 50%. Those cases rest on seven slabs, and no other ligand or sort of surface was tested.", "A search with twice the effort and another seed led DFT to a form of one of the changed surfaces over 0.1 eV lower in 11 of 46 repeated cases (by up to 1.33 eV). Those repeats were made without any deeper search. On halides, slabs with 1.5 to 2.1 times the atoms changed 12 cases' energies by 0.076 eV on average (2.1% of their mean size), and by at most 0.22. VASP, on the same structures and where it found the same total moments, changed 26 cases' energies by 0.035 eV on average (1.3% of their mean size), and by at most 0.18. A finer k-mesh changed 24 cases' energies by 0.007 eV on average (0.2% of their mean size), and by at most 0.08.", "With two or more ligands on the atom, one search alone can miss a far lower form. ", "Molecules and crystals passed our check of the changes between like cases, against measured or tabulated enthalpies, which include the vibrations that these energies lack. r²SCAN+rVV10's mean errors, with their shares of the enthalpies' mean size, were 0.17 eV (5%) for 19 sublimations of halides, 0.10 eV (9%) for 13 gaseous dimers and adducts, 0.31 eV (33%) for 9 gas reactions that each exchange two to four F for Cl (half of it from InF₃ alone) and 0.33 eV (35%) for 4 reactions that form gaseous acetylacetonates. In the first two groups its values mostly lie above the enthalpies. On r²SCAN+rVV10's structures the four shares were 4, 8, 50 and 52% in HSE06-D3(BJ); 11, 10, 39 and 46% in rev-vdW-DF2; 43, 42, 41 and 53% in RPBE; 4, 5, 35 and 24% in ωB97M-V.", "Energies are electronic ones, extrapolated to no smearing, with no zero-point, thermal or entropy terms and no spin–orbit coupling. They hold for this slab and coverage, and the slab's size wasn't varied for this case.", "These are differences between minima. No barrier was calculated, nor any decomposition of the ligands, and each gas is the one written molecule, though some would condense or form larger ones."], "values": [{"quantity": "energy to take up the last ligand from its acid", "definition": "[the starting surface] + H₂ → [the surface with 1 H on its Ni atom and 1 Cl fewer] + HCl", "eV": {"r²SCAN+rVV10": 1.92, "HSE06-D3(BJ)": 1.79, "rev-vdW-DF2": 1.47, "RPBE": 1.16, "ωB97M-V": 1.81}, "agreement": "The 4 methods with dispersion agree on the sign, and span 0.45 eV, or 23% of r²SCAN+rVV10's value. RPBE, without dispersion, has the same sign as r²SCAN+rVV10."}, {"quantity": "energy for the atom to leave with its ligands", "definition": "[the surface with 1 H on its Ni atom and 1 Cl fewer] → [the surface without its Ni atom and 2 Cl] + NiHCl", "eV": {"r²SCAN+rVV10": 3.08, "HSE06-D3(BJ)": 2.94, "rev-vdW-DF2": 2.9, "RPBE": 1.72, "ωB97M-V": 3.06}, "agreement": "The 4 methods with dispersion agree on the sign, and span 0.18 eV, or 6% of r²SCAN+rVV10's value. RPBE, without dispersion, has the same sign as r²SCAN+rVV10."}, {"quantity": "energy for the atom to leave as its plain halide", "definition": "[the starting surface] → [the surface without its Ni atom and 2 Cl] + NiCl₂", "eV": {"r²SCAN+rVV10": 3.42, "HSE06-D3(BJ)": 3.31, "rev-vdW-DF2": 2.75, "RPBE": 1.39, "ωB97M-V": 3.47}, "agreement": "The 4 methods with dispersion agree on the sign, and span 0.72 eV, or 21% of r²SCAN+rVV10's value. RPBE, without dispersion, has the same sign as r²SCAN+rVV10."}, {"quantity": "energy of the whole removal from this site", "definition": "[the starting surface] + H₂ → [the surface without its Ni atom and 2 Cl] + NiHCl + HCl", "eV": {"r²SCAN+rVV10": 4.99, "HSE06-D3(BJ)": 4.74, "rev-vdW-DF2": 4.37, "RPBE": 2.89, "ωB97M-V": 4.87}, "agreement": "The 4 methods with dispersion agree on the sign, and span 0.62 eV, or 12% of r²SCAN+rVV10's value. RPBE, without dispersion, has the same sign as r²SCAN+rVV10."}, {"quantity": "energy of the whole removal from the bulk crystal", "definition": "[one Ni atom's share of the bulk crystal] + H₂ → NiHCl + HCl", "eV": {"r²SCAN+rVV10": 4.18, "HSE06-D3(BJ)": 4.0, "rev-vdW-DF2": 3.66, "RPBE": 2.39, "ωB97M-V": 4.03}, "agreement": "The 4 methods with dispersion agree on the sign, and span 0.52 eV, or 12% of r²SCAN+rVV10's value. RPBE, without dispersion, has the same sign as r²SCAN+rVV10."}], "notes": ["In the search for the surface with 1 H on its Ni atom and 1 Cl fewer, DFT met a form 0.27 eV lower in which the reacting ion's moment had turned over, against the order that is kept. That form was passed over, so the state may be metastable.", "HSE06-D3(BJ)'s values are less sure, since the program warned of the surface with 1 H on its Ni atom and 1 Cl fewer (dispersion reference change)."], "states": {"about": "All of these are r²SCAN+rVV10's, unless a key names another method. An atom's number is its place in the cell, and a bonded neighbour is any atom within about 1.3 times the sum of the covalent radii. Atoms' moments are Hirshfeld's. A slab's gap and edges are those of the whole thin slab at its k-points, surface states and underside included, so they aren't the material's own. Where a molecule has no bound empty level, its LUMO is a state of its box. The dipole is the whole cell's, and is positive where its positive end is on top. Numbers differ from state to state. Positions are those of the reacting atom, its ligands and their bonded neighbours, or of the atoms around a vacancy, with the vacuum along +z.", "each": [{"state": "the starting surface", "formula": "Ni₂₄Cl₄₈", "bonded_neighbours_Å": {"Ni23": "Cl61 2.30, Cl66 2.30, Cl48 2.32, Cl58 2.41, Cl57 2.41"}, "bonds_that_tie_it_to_the_surface_Å": {"Ni23": [2.3, 2.3, 2.32, 2.41, 2.41]}, "bader_charges_e": {"Ni23": 1.11}, "moments_muB": {"cell": 48.0, "Ni23": 1.62, "sizes on the other Ni": "1.59 to 1.62"}, "gap_eV": {"r²SCAN+rVV10": 1.77, "HSE06-D3(BJ)": 3.66}, "band_edges_from_the_vacuum_eV": {"r²SCAN+rVV10": {"highest_filled": -6.74, "lowest_empty": -4.97}, "HSE06-D3(BJ)": {"highest_filled": -7.54, "lowest_empty": -3.88}}, "dipole_e_Å": 0.0, "positions_Å": "Ni23 9.66 1.98 13.49; Cl48 9.74 2.10 11.17; Cl57 9.17 4.34 13.56; Cl58 12.03 2.41 13.56; Cl61 10.26 -0.20 13.86; Cl66 7.41 1.73 13.87"}, {"state": "the surface with 1 H on its Ni atom and 1 Cl fewer", "formula": "Ni₂₄HCl₄₇", "other_starts_relaxed_by_dft_lie_higher_by_eV": [0.0, 0.0, 0.0, 0.0, 0.01, 0.45], "bonded_neighbours_Å": {"Ni23": "H72 1.75, Cl48 2.32, Cl61 2.33, Cl57 2.38, Cl58 2.51"}, "bonds_that_tie_it_to_the_surface_Å": {"Ni23": [2.32, 2.33, 2.38, 2.51]}, "ligands'_bonds_to_metal_atoms_Å": ["H: H72–Ni22 1.75, H72–Ni23 1.75"], "rise_from_its_starting_place_Å": -0.03, "bader_charges_e": {"Ni23": 1.06, "H72": -0.42}, "moments_muB": {"cell": 48.0, "Ni23": 1.66, "sizes on the other Ni": "1.58 to 1.66"}, "gap_eV": {"r²SCAN+rVV10": 1.33, "HSE06-D3(BJ)": 3.09}, "band_edges_from_the_vacuum_eV": {"r²SCAN+rVV10": {"highest_filled": -6.29, "lowest_empty": -4.97}, "HSE06-D3(BJ)": {"highest_filled": -7.04, "lowest_empty": -3.95}}, "dipole_e_Å": 0.05, "positions_Å": "Ni22 7.01 3.80 13.45; Ni23 9.48 2.14 13.45; Cl48 9.71 2.15 11.15; Cl57 9.28 4.51 13.55; Cl58 11.97 2.43 13.55; Cl61 10.09 -0.07 13.85; H72 7.74 2.23 13.62"}, {"state": "H₂", "formula": "H₂", "bonded_neighbours_Å": {"H1": "H2 0.74"}, "bader_charges_e": {"H1": 0.0, "H2": 0.0}}, {"state": "HCl", "formula": "HCl", "bonded_neighbours_Å": {"H1": "Cl2 1.28"}, "bader_charges_e": {"H1": 0.29, "Cl2": -0.29}}, {"state": "the surface without its Ni atom and 2 Cl", "formula": "Ni₂₃Cl₄₆", "other_starts_relaxed_by_dft_lie_higher_by_eV": [0.0, 1.11], "bonded_neighbours_Å": {"Cl47": "Ni19 2.32, Ni16 2.32", "Cl57": "Ni23 2.20, Ni19 2.41", "Cl56": "Ni22 2.20, Ni16 2.41", "Ni23": "Cl57 2.20, Cl59 2.24, Cl60 2.29, Cl58 2.30", "Ni22": "Cl56 2.20, Cl63 2.24, Cl54 2.29, Cl45 2.29", "Cl59": "Ni23 2.24, Ni17 2.34", "Ni21": "Cl52 2.36, Cl53 2.37, Cl55 2.38, Cl58 2.40, Cl33 2.40, Cl60 2.44", "Ni17": "Cl61 2.29, Cl33 2.32, Cl59 2.34, Cl48 2.39, Cl60 2.41"}, "moments_muB": {"cell": 46.0, "sizes on the other Ni": "1.59 to 1.64"}, "gap_eV": {"r²SCAN+rVV10": 1.41, "HSE06-D3(BJ)": 3.27}, "dipole_e_Å": 0.2, "positions_Å": "Ni17 15.47 -1.84 13.50; Ni21 15.00 0.59 11.11; Ni22 6.77 4.25 13.47; Ni23 12.85 0.17 13.47; Cl47 9.73 2.09 11.12; Cl56 8.97 4.28 13.61; Cl57 12.05 2.21 13.61; Cl59 13.18 -2.00 13.97"}, {"state": "NiHCl", "formula": "NiHCl", "other_starts_relaxed_by_dft_lie_higher_by_eV": [0.56], "bonded_neighbours_Å": {"Ni1": "H2 1.50, Cl3 2.08"}, "bader_charges_e": {"Ni1": 0.82, "H2": -0.28, "Cl3": -0.54}, "moments_muB": {"molecule": 2.0, "Ni1": 1.75, "Cl3": 0.19}, "homo_lumo_gap_eV": {"r²SCAN+rVV10": 2.04, "HSE06-D3(BJ)": 3.64}, "positions_Å": "Ni1 8.43 7.64 7.86; H2 9.68 8.40 8.17; Cl3 6.36 7.63 7.94"}, {"state": "NiCl₂", "formula": "NiCl₂", "bonded_neighbours_Å": {"Ni1": "Cl3 2.04, Cl2 2.04"}, "bader_charges_e": {"Ni1": 0.99, "Cl3": -0.49}, "moments_muB": {"molecule": 2.0, "Ni1": 1.55, "Cl2": 0.22, "Cl3": 0.22}}]}, "run_times": ["r²SCAN+rVV10 relaxation in our DFT code, with the learned potential PET-MAD choosing the steps, 18 runs (69 to 72 atoms): 149 to 1,452 s each on 16 vCPUs (AMD EPYC, Intel Xeon, Intel Xeon 6975P-C).", "r²SCAN+rVV10 single point in our DFT code, with a search for lower electronic states, 18 runs (69 to 72 atoms): 85 to 680 s each on 16 vCPUs (AMD EPYC, AMD EPYC 9755, Intel Xeon, Intel Xeon 6975P-C).", "search for low forms with the learned potential PET-MAD and D3(BJ), 4 runs (69 to 72 atoms): 466 to 751 s each on 16 vCPUs (AMD EPYC, Intel Xeon).", "search for low forms with the learned potential PET-MAD and D3(BJ), 3 runs (69 to 72 atoms): 618 to 865 s each on 32 vCPUs (AMD EPYC, Intel Xeon).", "rev-vdW-DF2 single point in our DFT code, with a search for lower electronic states, 4 runs (69 to 72 atoms): 80 to 243 s each on 16 vCPUs (AMD EPYC, Intel Xeon).", "RPBE single point in our DFT code, with a search for lower electronic states, 4 runs (69 to 72 atoms): 42 to 204 s each on 16 vCPUs (AMD EPYC, Intel Xeon).", "HSE06-D3(BJ) single point in our DFT code, with a search for lower electronic states, 3 runs (69 to 72 atoms): 21 to 25 s each on one H200.", "ωB97M-V single point in our DFT code, with a search for lower electronic states, 3 runs (69 to 72 atoms): 49 to 63 s each on one H200.", "anneals by molecular dynamics, and relaxations with a learned potential, and not DFT, 3 runs (69 to 72 atoms): 103 to 121 s each on one shared H100.", "HSE06-D3(BJ) single point in our DFT code, with a search for lower electronic states (72 atoms): 555 s on 16 vCPUs (AMD EPYC).", "ωB97M-V single point in our DFT code, with a search for lower electronic states (72 atoms): 4,131 s on 16 vCPUs (Intel Xeon).", "search for a molecule's low forms with the learned potential OrbMol-v2, 4 runs (2 to 3 atoms): 9 to 20 s each on 8 vCPUs (AMD EPYC).", "r²SCAN+rVV10 relaxation of a molecule in our DFT code, with the learned potential OrbMol-v2 choosing the steps, 5 runs (2 to 3 atoms): 10 to 267 s each on 16 vCPUs (AMD EPYC, Intel Xeon).", "r²SCAN+rVV10 single point of a molecule in our DFT code, with a search for lower electronic states, 5 runs (2 to 3 atoms): 37 to 481 s each on 8 vCPUs (AMD EPYC, AMD EPYC 9755).", "rev-vdW-DF2 single point of a molecule in our DFT code, with a search for lower electronic states, 4 runs (2 to 3 atoms): 16 to 135 s each on 8 vCPUs (AMD EPYC, AMD EPYC 9755).", "RPBE single point of a molecule in our DFT code, with a search for lower electronic states, 4 runs (2 to 3 atoms): 8 to 69 s each on 8 vCPUs (AMD EPYC, AMD EPYC 9755).", "HSE06-D3(BJ) single point of a molecule in our DFT code, with a search for lower electronic states, 2 runs (2 atoms): 17 to 20 s each on 8 vCPUs (AMD EPYC).", "ωB97M-V single point of a molecule in our DFT code, with a search for lower electronic states, 2 runs (2 atoms): 60 to 71 s each on 8 vCPUs (AMD EPYC).", "HSE06-D3(BJ) single point of a molecule in our DFT code, with a search for lower electronic states (3 atoms): 108 s on 16 vCPUs (Intel Xeon).", "ωB97M-V single point of a molecule in our DFT code, with a search for lower electronic states (3 atoms): 1,649 s on 16 vCPUs (AMD EPYC 9755).", "HSE06-D3(BJ) single point of a molecule in our DFT code, with a search for lower electronic states (3 atoms): 13 s on one H200.", "ωB97M-V single point of a molecule in our DFT code, with a search for lower electronic states (3 atoms): 22 s on one H200.", "r²SCAN+rVV10 single point of the bulk crystal in our DFT code, with a search for lower electronic states (3 atoms): 4 s on 16 vCPUs (AMD EPYC).", "rev-vdW-DF2 single point of the bulk crystal in our DFT code, with a search for lower electronic states (3 atoms): 5 s on 16 vCPUs (AMD EPYC).", "RPBE single point of the bulk crystal in our DFT code, with a search for lower electronic states (3 atoms): 4 s on 16 vCPUs (AMD EPYC).", "HSE06-D3(BJ) single point of the bulk crystal in our DFT code, with a search for lower electronic states (3 atoms): 46 s on 16 vCPUs (AMD EPYC).", "ωB97M-V single point of the bulk crystal in our DFT code, with a search for lower electronic states (3 atoms): 14 s on one H200."]}